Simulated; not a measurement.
{"reaction": "SnH3(NiPr2) → SnH2 + HNiPr2", "what": "Reductive elimination of H–NiPr2 from (diisopropylamido)trihydridotin, in the gas", "ligands": {"NiPr2": "diisopropylamido"}, "about": "Each species is calculated as one uncharged molecule in vacuum, in its lowest form found, whatever its form in a real solid, liquid or vapour. Molecules are chosen to fill series, and some have never been made.", "series": ["Reductive elimination of H–NiPr2 from MH3(NiPr2), in the gas", "Reductive elimination of H–X from SnH3X, in the gas"], "method": {"program": "The DFT code, in Gaussian basis sets, with all electrons and scalar relativity (X2C).", "structures": "Shapes, conformers and spins were searched with the learned potential OrbMol-v2. The lowest few of each spin were then relaxed in PBE0-D3(BJ), which also gave the harmonic vibrations. That used x2c-TZVPPall on C and H, and the energies' basis on other atoms.", "energies": "Single points on those structures, each with a search for lower electronic states, in x2c-TZVPPall (quadruple zeta from K on) with added diffuse functions, and with no counterpoise correction. Open shells are unrestricted, and so is a singlet where that lowers it. Each species has the spin that is lowest in ωB97M-V, which is the main method. ωB97M(2) is a double hybrid.", "CCSD(T)": "On restricted Hartree–Fock orbitals, in x2c-TZVPPall, plus MP2's change on going to x2c-QZVPPall with added diffuse functions. Hf to Hg instead have cc-pwCVTZ-PP and cc-pwCVQZ-PP, with core potentials. The valence is correlated, with any shells just under it, and the rest is frozen. It isn't extrapolated to a complete basis.", "thermal_terms": "An ideal gas at 1 bar, of rigid rotors with PBE0-D3(BJ)'s unscaled harmonic vibrations. The entropy of modes under about 100 cm⁻¹ is damped by Grimme's formula. Only one conformer counts, so entropies and free energies of floppy molecules are rough. All the methods share these terms, and the spin–orbit shift.", "charges_and_bond_orders": "Intrinsic charges and spin populations come from the DFT code's own form of intrinsic atomic orbitals, and bond orders are Wiberg–Mayer indices in similar orbitals.", "spin_orbit_coupling": "Its shift is that of self-consistent two-component PBE0, in a triple-zeta basis with spin–orbit core potentials on heavy atoms. A light degenerate radical has its first-order lowering instead, and a free F, Cl or Br atom has its hydride's shift plus that lowering (an atom's from the DFT code's built-in PBE atom)."}, "check_against_measurements": "This reaction counts as unchecked, as the check had too few cases like it. On 16 measured enthalpies of reductive elimination (of H2, CH4, SiH4 or a halogen, mostly from groups 13 and 14), ωB97M-V is off by a mean of 11 kJ/mol (3.7%), and passes the marks that were set beforehand.", "check_of_the_search": "Of 139 random reactions that were searched again, with 2.5 times the effort and other random starts, 0 of 263 species and 2 of 32 saddles came out over 4 kJ/mol lower. The largest fall in a barrier was 41 kJ/mol (13%). The reaction enthalpies moved by a mean of 0.1 kJ/mol (0.04%). That leaves out 1 whose repeat hadn't ended.", "products_less_reactants": {"enthalpy_at_298_K_kJ_per_mol": {"ωB97M-V": 58.0, "PBE0-D3(BJ)": 59.2, "r²SCAN-D4": 63.3, "ωB97M(2)": 62.4, "CCSD(T)": 56.9}, "agreement": "The 5 values agree on its sign. They span 6 kJ/mol, or 11% of ωB97M-V's.", "its_parts_kJ_per_mol": {"ωB97M-V electronic energy": 55.4, "spin–orbit shift": -1.2, "PBE0-D3(BJ) zero-point energy": 1.3, "heating to 298 K": 2.4}, "PBE0-D3(BJ)_entropy_at_298_K_J_per_mol_K": 164, "ωB97M-V_Gibbs_energy_at_1_bar_kJ_per_mol": {"298 K": 9, "500 K": -25, "700 K": -57}, "D3(BJ)_dispersion's_part_of_PBE0's_value_kJ_per_mol": 17.5}, "barrier": {"path": "One step, in the reactant's spin, in which a hydrogen moves from the centre to the ligand, which leaves. No other mechanism was searched, and one may be faster.", "search": "It's the lowest found in 32 tries with the learned potential OrbMol-v2, refined in PBE0-D3(BJ). Only the potential's own saddle, which lies close by, was followed downhill to both sides.", "check_against_measurements": "This reaction counts as unchecked, as the check had too few cases like it. A check on 9 measured activation energies (of β-hydride elimination from alkyls of B, Al and Ga, and of the decay of SiH4, Si2H6 and GeH4) missed its marks, as only 5 gave a saddle in PBE0. With ωB97M-V added for such saddles, 9 of the same cases give one, and ωB97M-V is off by a mean of 10 kJ/mol (6.3%), and most on Si2H6, whose saddle lies under its products. Its changes between like molecules are 83% off, and too few are clear for a verdict.", "from_the_separate_reactants_to_the_saddle_without_tunnelling": {"enthalpy_at_298_K_kJ_per_mol": {"ωB97M-V": 188.2, "PBE0-D3(BJ)": 170.2, "r²SCAN-D4": 158.2, "ωB97M(2)": 183.6, "CCSD(T)": 175.6}, "agreement": "The 5 values agree on its sign. They span 30 kJ/mol, or 16% of ωB97M-V's.", "its_parts_kJ_per_mol": {"ωB97M-V electronic energy": 194.4, "spin–orbit shift": -0.2, "PBE0-D3(BJ) zero-point energy": -5.6, "heating to 298 K": -0.4}, "PBE0-D3(BJ)_entropy_at_298_K_J_per_mol_K": 0, "ωB97M-V_Gibbs_energy_at_1_bar_kJ_per_mol": {"298 K": 188, "500 K": 188, "700 K": 189}, "D3(BJ)_dispersion's_part_of_PBE0's_value_kJ_per_mol": -0.4}, "saddle_in_PBE0-D3(BJ)": {"imaginary_wavenumber_cm⁻¹": 1315, "breaking": [{"bond": "Sn–H", "length_Å": 1.769, "order": 0.71}, {"bond": "Sn–N", "length_Å": 2.175, "order": 0.8}], "forming": [{"bond": "N–H", "length_Å": 1.638, "order": 0.24}], "moving_hydrogen's_intrinsic_charge_e": 0.07, "centre's_intrinsic_charge_e": 0.47, "atoms_Å": "Sn 0.000 0.000 0.000; H 0.071 -1.436 -0.961; H -0.147 1.720 -0.387; H 0.714 -0.420 1.513; C 3.546 0.700 0.034; C 2.614 1.858 -0.301; C 2.315 2.678 0.946; N 1.372 1.416 -0.918; C 1.246 1.462 -2.366; C 2.186 0.505 -3.090; C 1.360 2.876 -2.923; H 3.807 0.124 -0.853; H 3.069 0.024 0.749; H 4.469 1.064 0.489; H 3.129 2.514 -1.013; H 3.238 3.039 1.405; H 1.794 2.068 1.689; H 1.685 3.535 0.705; H 0.218 1.125 -2.575; H 2.100 -0.507 -2.690; H 3.225 0.828 -2.989; H 1.954 0.470 -4.157; H 2.369 3.279 -2.805; H 0.663 3.545 -2.417; H 1.133 2.882 -3.991"}}, "rates": {"method": "Transition-state theory for this one path, with no tunnelling or recrossing. It's capped where the step or its reverse would outrun the collisions of hard spheres 5 Å across. It's the forward rate alone, in the high-pressure limit, so a small molecule at a reactor's pressure can be far slower, and a surface far faster. The rates aren't checked against measurements, and an error of 10 kJ/mol changes one 8-fold at 300 °C. The methods share their entropies, whose error can be tenfold too, and isn't in the spread.", "200 °C": {"log10_of_the_rate_per_s": {"ωB97M-V": -7.8, "PBE0-D3(BJ)": -5.8, "r²SCAN-D4": -4.5, "ωB97M(2)": -7.3, "CCSD(T)": -6.4}, "spread_across_methods_in_powers_of_ten": 3.3, "in_ωB97M-V": {"set_by": "the saddle", "ΔH_kJ_per_mol": 187, "log10_of_the_prefactor_of_exp(−ΔH/RT)_per_s": 12.9}}, "300 °C": {"log10_of_the_rate_per_s": {"ωB97M-V": -4.1, "PBE0-D3(BJ)": -2.5, "r²SCAN-D4": -1.4, "ωB97M(2)": -3.7, "CCSD(T)": -2.9}, "spread_across_methods_in_powers_of_ten": 2.7, "in_ωB97M-V": {"set_by": "the saddle", "ΔH_kJ_per_mol": 187, "log10_of_the_prefactor_of_exp(−ΔH/RT)_per_s": 12.9}}, "400 °C": {"log10_of_the_rate_per_s": {"ωB97M-V": -1.5, "PBE0-D3(BJ)": -0.1, "r²SCAN-D4": 0.8, "ωB97M(2)": -1.1, "CCSD(T)": -0.5}, "spread_across_methods_in_powers_of_ten": 2.3, "in_ωB97M-V": {"set_by": "the saddle", "ΔH_kJ_per_mol": 186, "log10_of_the_prefactor_of_exp(−ΔH/RT)_per_s": 13.0}}}, "species": [{"species": "SnH3(NiPr2)", "name": "(diisopropylamido)trihydridotin", "formula": "C6H17NSn", "spin": "singlet", "starts_relaxed": {"by the learned potential": 32, "by DFT, until clearly higher": 3}, "in_PBE0-D3(BJ)": {"bonds_to_the_centre": [{"ligand": "H", "count": 2, "distances_Å": {"Sn–H": 1.706}, "bond_order": 0.95, "relaxed_force_constant_N_per_m": 221, "ligand's_intrinsic_charge_e": -0.14}, {"ligand": "H", "count": 1, "distances_Å": {"Sn–H": 1.718}, "bond_order": 0.91, "relaxed_force_constant_N_per_m": 208, "ligand's_intrinsic_charge_e": -0.16}, {"ligand": "NiPr2", "count": 1, "distances_Å": {"Sn–N": 2.036}, "bond_order": 0.83, "relaxed_force_constant_N_per_m": 260, "ligand's_intrinsic_charge_e": -0.33}], "angles_degrees": {"H–Sn–H": [109, 110], "H–Sn–N": [107, 109, 112]}, "centre's_charge_e": {"intrinsic": 0.78, "Bader": 1.6}, "dipole_moment_D": 0.71, "highest_filled_level_eV": -5.84, "orbital_gap_eV": 5.53, "zero_point_energy_kJ_per_mol": 563.6, "entropy_at_298_K_J_per_mol_K": 453, "strongest_harmonic_infrared_bands_[cm⁻¹,km/mol]": [[702, 226], [1208, 81], [1893, 169], [1939, 148], [1952, 127]], "atoms_Å": "Sn 0.000 0.000 0.000; H -1.296 -0.412 -1.030; H -0.567 0.957 1.297; H 0.724 -1.425 0.632; C 3.687 0.360 -0.751; C 2.618 1.432 -0.548; C 2.510 1.795 0.922; N 1.316 1.095 -1.102; C 1.257 1.040 -2.559; C 0.059 1.821 -3.083; C 1.274 -0.370 -3.146; H 3.841 0.147 -1.809; H 3.393 -0.571 -0.257; H 4.645 0.680 -0.333; H 2.955 2.336 -1.076; H 3.466 2.170 1.291; H 2.257 0.923 1.535; H 1.750 2.561 1.083; H 2.160 1.552 -2.914; H 0.083 2.847 -2.716; H -0.876 1.364 -2.751; H 0.047 1.837 -4.176; H 0.355 -0.906 -2.893; H 2.117 -0.949 -2.768; H 1.339 -0.340 -4.236"}}, {"species": "SnH2", "name": "tin dihydride", "formula": "H2Sn", "spin": "singlet", "spins_tried": ["singlet", "triplet"], "starts_relaxed": {"by the learned potential": 18, "by DFT, until clearly higher": 6}, "in_PBE0-D3(BJ)": {"bonds_to_the_centre": [{"ligand": "H", "count": 2, "distances_Å": {"Sn–H": 1.774}, "bond_order": 0.97, "relaxed_force_constant_N_per_m": 176, "ligand's_intrinsic_charge_e": -0.16}], "angles_degrees": {"H–Sn–H": [91]}, "centre's_charge_e": {"intrinsic": 0.32, "Bader": 0.84}, "dipole_moment_D": 0.67, "highest_filled_level_eV": -6.62, "orbital_gap_eV": 3.63, "zero_point_energy_kJ_per_mol": 25.4, "entropy_at_298_K_J_per_mol_K": 230, "strongest_harmonic_infrared_bands_[cm⁻¹,km/mol]": [[786, 76], [1730, 846]], "atoms_Å": "Sn 0.000 0.000 0.000; H 1.169 0.105 -1.330; H 1.075 -1.102 0.882"}}, {"species": "HNiPr2", "name": "diisopropylamine", "formula": "C6H15N", "smiles": "CC(C)NC(C)C", "spin": "singlet"}], "run_times": ["search over shapes, conformers and spins, with the learned potential OrbMol-v2, 3 runs (3 to 25 atoms): 14 to 195 s each on 4 vCPUs (AMD EPYC).", "PBE0-D3(BJ) relaxations and vibrations, in the DFT code, 2 runs (22 to 25 atoms): 46 to 398 s each on 8 vCPUs (AMD EPYC).", "single points in four functionals, with PBE0's charges and bond orders, in the DFT code, 3 runs (22 to 25 atoms): 59 to 214 s each on 8 vCPUs (AMD EPYC).", "PBE0-D3(BJ) relaxations and vibrations, in the DFT code (3 atoms): 38 s on 4 vCPUs (AMD EPYC).", "single points in four functionals, with PBE0's charges and bond orders, in the DFT code (3 atoms): 17 s on 4 vCPUs (AMD EPYC).", "PBE0 single points without and with spin–orbit coupling, in the DFT code, 3 runs (22 to 25 atoms): 13 to 27 s each on 8 vCPUs (AMD EPYC).", "CCSD(T) in a triple-zeta basis, and MP2 in a quadruple-zeta one, in the DFT code, 2 runs (25 atoms): 487 to 595 s each on 32 vCPUs (AMD EPYC).", "PBE0 single points without and with spin–orbit coupling, in the DFT code (3 atoms): 4 s on 4 vCPUs (AMD EPYC).", "CCSD(T) in a triple-zeta basis, and MP2 in a quadruple-zeta one, in the DFT code (3 atoms): 6 s on 4 vCPUs (AMD EPYC).", "CCSD(T) in a triple-zeta basis, and MP2 in a quadruple-zeta one, in the DFT code (22 atoms): 198 s on 16 vCPUs (AMD EPYC).", "search for the saddle point, with the learned potential OrbMol-v2 (25 atoms): 779 s on 4 vCPUs (AMD EPYC).", "PBE0-D3(BJ) saddle search and vibrations, in the DFT code (25 atoms): 249 s on 8 vCPUs (AMD EPYC)."]}